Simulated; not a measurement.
{"material": "amorphous Si₆₁La₃₉ oxynitride with 30% N", "family": "silicate glasses and oxynitrides", "design": {"base": "Si", "second": "La", "second_percent": 39, "third": null, "third_percent": 0, "fourth": null, "fourth_percent": 0, "nitrogen": 30}, "nominal_atomic_percent": {"La": 15.18, "N": 18.32, "O": 42.76, "Si": 23.74}, "method": "One cell of this glass, which learned potentials quenched from the melt and DFT then relaxed. One cell's values scatter about the glass's. Springs kept the hot anions from pairing. So fast a quench leaves more disorder than a real glass has, and the composition may really crystallise or unmix. VASP then calculated the cells in r²SCAN+rVV10 at one k-point, without spin. A cell counts as relaxed if no force is over 0.15 eV/Å. A learned potential proposes how the ions follow a strain or a field, and directions in which it slides are pinned. That can leave one cell's modulus a fifth too high. The moduli are Voigt's averages, an upper bound. Neighbours are counted within 1.32 times the cation's usual distance to its three nearest anions, and their means are over the cations. The mean bond length averages each kind of bond's median. The formation energy is from the elements' crystals and molecules, whose runs had their own cutoff and k-meshes, with no correction. The electrons' responses are plain r²SCAN's. The spectrum is of independent electrons on a finer mesh, with the empty bands raised by HSE06's shift. Tauc's line is fitted where α is 30,000 to 200,000 per cm, and no gap is given where it ends well below the cells' lowest transitions. The index is at 633 nm, from ε∞ in a finite field, with that spectrum's dispersion.", "check_against_measurements": {"summary": "Against measurements on dense films and bulk glasses of oxides and oxynitrides, this method's mean error, and its root-mean-square error in a change, were: density 1% low and 5% (45 cases); Young's modulus 18% low and 21% (29 cases); index 1% high and 3% (34 cases); dielectric constant κ 3% low and 37% (76 cases); Tauc gap 13% low and 23% (31 cases, and 1 with no value). Over amorphous materials of all sorts, they were 1% high and 2% for 50 bond lengths, and 1% high and 13% for 53 coordination numbers. No formation energy or thermal conductivity was compared.", "properties": {"density": {"bar": "met", "least_change_taken_as_resolved": "12%"}, "Young's modulus": {"bar": "missed, with an error in a change of 21% (23% among films), against a bar of 11% and 64% for predicting no change", "least_change_taken_as_resolved": "26%"}, "refractive index": {"bar": "missed, with an error in a change of 4.1% among films, against a bar of 3.5% and 19% for predicting no change", "least_change_taken_as_resolved": "7%"}, "dielectric constant κ": {"bar": "missed, with an error in a change of 37% (45% among films), against a bar of 15% and 90% for predicting no change", "least_change_taken_as_resolved": "45%"}, "Tauc gap": {"bar": "missed, with an error in a change of 23%, against a bar of 9% and 39% for predicting no change", "least_change_taken_as_resolved": "26%"}, "mean bond length": {"bar": "missed, with an error in a change of 2.7% among films, against a bar of 2% and 22% for predicting no change", "least_change_taken_as_resolved": "4%"}, "mean coordination number": {"bar": "missed, with an error in a change of 13% (15% among films), against a bar of 10% and 69% for predicting no change", "least_change_taken_as_resolved": "17%"}}}, "atoms_in_the_cell": {"La": 15, "N": 19, "O": 42, "Si": 24}, "density_g_per_cm3": 4.375, "youngs_modulus_gpa": 87.994, "mean_coordination": 5.103, "mean_bond_length_angstrom": 2.128, "formation_energy_ev_per_atom": -2.702, "bulk_modulus_gpa": 82.946, "shear_modulus_gpa": 33.251, "failures": [], "structure_from_the_learned_potential": {"cubic_cell_side_angstrom": 11.193, "positions_angstrom": {"La": [[5.052, 5.366, 6.932], [8.963, 8.622, 8.758], [8.367, 0.438, 1.115], [0.896, 0.164, 7.026], [1.629, 1.572, 10.616], [5.629, 9.279, 6.522], [1.737, 4.092, 4.863], [6.204, 1.743, 7.972], [4.496, 4.413, 10.523], [1.357, 7.446, 7.376], [0.871, 10.663, 2.263], [8.762, 8.207, 2.013], [10.858, 3.829, 1.643], [6.125, 3.364, 2.903], [5.327, 9.67, 1.643]], "N": [[2.218, 4.349, 2.351], [3.84, 0.084, 10.837], [2.23, 10.11, 8.852], [7.114, 11.08, 6.319], [8.459, 1.095, 8.273], [8.869, 1.153, 5.099], [2.35, 6.521, 9.529], [0.048, 1.797, 8.851], [2.666, 8.782, 5.511], [7.339, 4.641, 6.927], [4.281, 2.527, 6.279], [9.003, 6.133, 8.916], [3.662, 2.392, 3.61], [1.498, 2.8, 6.879], [1.333, 1.814, 1.798], [9.125, 2.383, 10.753], [9.72, 3.554, 8.029], [9.101, 5.992, 5.241], [6.36, 5.377, 4.523]], "O": [[9.992, 8.011, 4.305], [4.956, 10.825, 8.253], [5.401, 2.173, 10.138], [9.963, 10.568, 6.946], [3.763, 3.899, 8.354], [4.678, 5.531, 2.65], [2.564, 6.942, 3.292], [10.311, 7.842, 6.91], [9.419, 7.587, 11.071], [7.33, 9.609, 0.749], [1.987, 3.97, 10.584], [10.351, 5.905, 2.676], [3.177, 9.958, 3.002], [6.731, 3.682, 0.721], [3.866, 2.546, 0.948], [3.078, 1.354, 8.5], [0.813, 4.817, 8.346], [6.468, 7.515, 2.524], [5.594, 6.025, 9.352], [1.445, 11.061, 4.683], [4.413, 8.131, 10.452], [10.809, 3.188, 4.213], [0.57, 6.072, 5.056], [8.167, 3.627, 4.427], [4.453, 7.609, 7.748], [7.154, 10.615, 3.441], [5.873, 0.883, 1.336], [3.235, 6.437, 0.808], [7.797, 8.245, 6.242], [9.889, 10.208, 2.045], [7.442, 3.931, 9.377], [8.858, 4.987, 0.266], [0.134, 8.656, 9.207], [11.169, 5.567, 10.753], [3.067, 6.052, 5.735], [4.802, 7.565, 4.483], [6.582, 8.537, 8.857], [4.054, 11.169, 5.196], [6.051, 1.554, 4.5], [0.498, 10.718, 11.001], [1.939, 8.655, 0.066], [9.053, 2.247, 2.562]], "Si": [[7.793, 4.956, 5.339], [2.824, 10.206, 4.568], [9.188, 7.645, 5.77], [10.431, 6.342, 4.209], [5.317, 7.61, 9.147], [4.391, 1.588, 4.881], [8.007, 3.669, 10.906], [3.071, 5.777, 2.281], [3.636, 11.017, 9.152], [3.11, 2.668, 7.482], [9.546, 2.112, 9.078], [2.72, 2.674, 2.232], [9.349, 2.495, 4.159], [4.818, 1.334, 0.199], [2.925, 7.468, 10.762], [3.167, 7.368, 4.762], [7.296, 0.403, 4.701], [5.713, 6.541, 3.542], [8.442, 4.703, 8.213], [9.605, 6.108, 10.473], [1.154, 9.554, 10.07], [0.222, 3.293, 7.963], [1.317, 5.24, 9.849], [8.717, 0.388, 6.737]]}}, "structure_relaxed_by_dft": {"cubic_cell_side_angstrom": 11.194, "positions_angstrom": {"La": [[5.046, 5.367, 6.941], [8.952, 8.61, 8.745], [8.369, 0.451, 1.123], [0.911, 0.153, 7.056], [1.638, 1.557, 10.624], [5.615, 9.283, 6.515], [1.74, 4.067, 4.858], [6.211, 1.756, 7.965], [4.52, 4.423, 10.539], [1.341, 7.419, 7.374], [0.873, 10.669, 2.275], [8.756, 8.207, 2.017], [10.867, 3.833, 1.626], [6.146, 3.359, 2.909], [5.317, 9.678, 1.596]], "N": [[2.211, 4.343, 2.355], [3.846, 0.08, 10.849], [2.236, 10.113, 8.86], [7.126, 11.079, 6.326], [8.463, 1.08, 8.291], [8.875, 1.15, 5.1], [2.345, 6.519, 9.533], [0.054, 1.804, 8.86], [2.672, 8.783, 5.513], [7.334, 4.642, 6.93], [4.284, 2.524, 6.279], [9.01, 6.13, 8.915], [3.679, 2.378, 3.597], [1.5, 2.797, 6.888], [1.328, 1.817, 1.796], [9.142, 2.404, 10.765], [9.714, 3.541, 8.017], [9.09, 6.002, 5.223], [6.36, 5.371, 4.515]], "O": [[10.003, 8.011, 4.297], [4.957, 10.835, 8.247], [5.403, 2.172, 10.127], [9.978, 10.57, 6.953], [3.785, 3.891, 8.364], [4.674, 5.527, 2.644], [2.561, 6.947, 3.291], [10.302, 7.842, 6.902], [9.424, 7.599, 11.075], [7.344, 9.625, 0.736], [1.964, 3.96, 10.599], [10.367, 5.905, 2.661], [3.184, 9.95, 3.0], [6.718, 3.682, 0.719], [3.871, 2.552, 0.94], [3.068, 1.349, 8.499], [0.803, 4.824, 8.348], [6.473, 7.518, 2.518], [5.605, 6.035, 9.369], [1.467, 11.078, 4.699], [4.408, 8.144, 10.456], [10.799, 3.196, 4.196], [0.57, 6.057, 5.058], [8.16, 3.62, 4.453], [4.456, 7.615, 7.752], [7.152, 10.617, 3.436], [5.886, 0.893, 1.333], [3.235, 6.437, 0.81], [7.784, 8.248, 6.229], [9.888, 10.208, 2.043], [7.445, 3.919, 9.377], [8.839, 5.004, 0.272], [0.132, 8.667, 9.193], [11.159, 5.562, 10.759], [3.066, 6.05, 5.738], [4.806, 7.567, 4.482], [6.584, 8.555, 8.866], [4.075, 11.16, 5.194], [6.062, 1.556, 4.511], [0.488, 10.721, 10.999], [1.933, 8.656, 0.072], [8.999, 2.262, 2.565]], "Si": [[7.786, 4.96, 5.34], [2.836, 10.199, 4.573], [9.18, 7.648, 5.755], [10.432, 6.334, 4.203], [5.323, 7.619, 9.155], [4.4, 1.588, 4.879], [8.003, 3.673, 10.912], [3.063, 5.771, 2.282], [3.644, 11.017, 9.162], [3.113, 2.667, 7.483], [9.547, 2.11, 9.087], [2.728, 2.675, 2.229], [9.336, 2.497, 4.162], [4.82, 1.34, 0.197], [2.92, 7.466, 10.767], [3.169, 7.371, 4.763], [7.303, 0.396, 4.705], [5.714, 6.539, 3.537], [8.443, 4.702, 8.21], [9.598, 6.115, 10.477], [1.154, 9.556, 10.07], [0.221, 3.294, 7.961], [1.313, 5.239, 9.855], [8.726, 0.386, 6.744]]}}, "run_times": ["melt and quench on the learned potential PET-MAD-S 1.6 (with VASP's single points, to correct its pressure), 6 runs (98 to 103 atoms): 6,132 to 6,411 s each on 4 vCPUs (AMD EPYC).", "r²SCAN+rVV10 relaxation in VASP, 6 runs (98 to 103 atoms): 339 to 1,360 s each on 16 vCPUs (AMD EPYC, Intel Xeon).", "r²SCAN response to a field in VASP, 4 runs (98 to 103 atoms): 1,135 to 5,298 s each on 16 vCPUs (AMD EPYC, Intel Xeon).", "r²SCAN+rVV10 force constants in VASP, 4 runs (98 to 103 atoms): 741 to 1,573 s each on 16 vCPUs (AMD EPYC, Intel Xeon).", "r²SCAN+rVV10 elastic constants in VASP, 6 runs (98 to 103 atoms): 1,161 to 1,989 s each on 16 vCPUs (AMD EPYC, Intel Xeon).", "HSE06 levels in VASP, 4 runs (98 to 103 atoms): 291 to 412 s each on 16 vCPUs (AMD EPYC).", "r²SCAN optical spectrum in VASP, 4 runs (98 to 103 atoms): 842 to 1,816 s each on 16 vCPUs (AMD EPYC, Intel Xeon).", "r²SCAN response to a field in VASP (again, by damped steps, as the Born charges had missed their sum rule) (100 atoms): 5,578 s on 16 vCPUs (AMD EPYC)."]}